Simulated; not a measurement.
{"formula": "SrAg2Au3", "space_group": "P6/mmm", "property": "orbital make-up of the electronic states", "method": {"name": "r²SCAN, with Löwdin's projections of the states", "program": "our DFT code", "known_error": "In our tests on 61 crystals, our DFT code and VASP agreed within 0.05 eV on a centre and 1 point on a share nine times in ten, but another choice of orbitals often changes a share by 10 to 60% of itself, and typically moves a centre by 0.1 eV, or by 0.3 for an early metal's d and 0.7 for a metal's p."}, "notes": ["Our DFT code projects the states on free atoms' orbitals, made orthogonal by Löwdin's method, and our own script averages over energy, so counts and shares are approximate.", "A shell's centre is the mean energy of the middle 80% of its filled states, over all its element's atoms, and its marks are the means around their 10% and 90% points. Its count includes its share of the bonds, so a formally empty shell has one too.", "Energies are from the Fermi level, and states are counted down to −12 eV. A shell may have gaps between its marks, so its centre is a mean and needn't be a level. Weight in a distant band can pull a mark far out, and the centre too.", "Densities of states are of both spins, and are converged to about 5%, except beside narrow peaks and in dips. Those at the Fermi level are averaged over about 0.1 eV, so beside a steep edge they take in its tail.", "The empty d shell of Sr is projected on for the shares, and not for the counts.", "The d shell of Sr is wide enough to take in part of the neighbours' states, so its weight at the Fermi level can be too high.", "These states are calculated without spin–orbit coupling, which would split Au 5d."], "caution": "Some of these results are doubtful; see the notes after them.", "values": {"filled_shells": {"Ag 4d": {"electrons_per_atom": 9.9, "centre_eV": -5.04, "lower_mark_eV": -6.3, "upper_mark_eV": -3.5}, "Au 5d": {"electrons_per_atom": 9.8, "centre_eV": -4.63, "lower_mark_eV": -6.3, "upper_mark_eV": -3.0}}, "states_at_the_fermi_level_per_eV_per_atom": 0.34, "mean_states_per_eV_per_atom_in_ranges_from_the_fermi_level": {"−1.5 to 0 eV": 0.26, "−0.3 to 0 eV": 0.31, "0 to 0.3 eV": 0.4, "0 to 1.5 eV": 0.43}, "shares_at_the_fermi_level_percent": {"Sr 4d": 22, "Au 5d": 15, "Ag 4d": 4, "the rest": 58}, "states_at_the_fermi_level_per_eV_per_atom_of_its_element": {"Sr 4d": 0.46, "Ag 4d": 0.046, "Au 5d": 0.1}}, "structure": {"cell": {"a": 5.657, "c": 4.613}, "sites": [["Sr", "1a", 0, 0, 0], ["Ag", "2c", "1/3", "2/3", 0], ["Au", "3g", 0.5, 0, 0.5]], "relaxed_in": "r²SCAN", "starting_structure": "a calculated one from the Open Quantum Materials Database"}, "ground_state": {"method": "r²SCAN", "program": "our DFT code", "energy_above_hull_meV_per_atom": 44, "magnetic_order": "none"}, "notes_on_the_results": {"notes": ["Within 1.5 eV of the Fermi level the density of states, per eV and atom and averaged over about 0.1 eV, is highest (0.51) at +0.90 eV. Within 1.5 eV of the Fermi level it is lowest (0.20) at −1.10 eV.", "The rest of the states lies in shells that aren't named, such as most elements' outer s, or in no orbital, as between the atoms. At the Fermi level it is so large that the named shells are a poor description. Most metals' empty p shells aren't projected on, so their neighbours' counts and shares take in part of that weight."]}, "run_times": {"this_property": ["Our DFT code, r²SCAN single point with density of states, 2 runs (6 atoms, 392 k-points, 14×14×14 k-mesh for the density of states): 30 s each on 4 vCPUs (AMD EPYC).", "Of these, the runs added for the analysis of the shells (methods run: r²SCAN) used 2.0 vCPU-minutes.", "Of these, the runs added for the analysis of the Fermi level (methods run: r²SCAN) used 2.0 vCPU-minutes.", "A calculation may also rest on runs that weren't added for it."]}}